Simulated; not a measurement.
{"formula": "TlPd2Se3", "space_group": "P-3m1", "property": "band gap", "method": {"name": "HSE06, without phonons or spin–orbit coupling, but for the values that name the coupling", "program": "dft", "known_error": "In our tests on nine compounds of Pd, Pt or Ir without moments, none an oxide, fluoride or chloride, HSE06 missed the measured gap by 0.3 eV on average, either way."}, "notes": ["HSE06's band edges were sought on its k-mesh, at points where the ground state's bands lie at or near their edges, and where its own levels pointed to a narrower gap. So a place that symmetry doesn't fix is usually taken from those bands, and is only rough.", "The change that spin–orbit coupling makes to the gap is from HSE06 made self-consistent with it.", "Coordinates of k are in the reciprocal axes of the conventional cell."], "values": {"band_gap_eV": 0.55, "gap_type": "indirect", "valence_top_at": "near k = (0, 0, 0.33)", "conduction_bottom_at": "near k = (0, 0.41, 0.09)", "least_direct_gap_eV": 0.67, "least_direct_gap_at": "near k = (0, 0.41, 0.09)", "band_gap_with_spin_orbit_eV": 0.49, "least_direct_gap_with_spin_orbit_eV": 0.61}, "structure": {"cell": {"a": 7.414, "c": 5.957}, "sites": [["Tl", "2d", "1/3", "2/3", 0.3551], ["Pd", "1a", 0, 0, 0], ["Pd", "3e", 0.5, 0, 0], ["Se", "6i", 0.1694, 0.8306, 0.7853]], "relaxed_in": "r²SCAN", "starting_structure": "a calculated one from the Materials Project"}, "ground_state": {"method": "r²SCAN", "program": "dft", "energy_above_hull_meV_per_atom": 0, "band_gap_eV": 0.22, "band_gap_with_spin_orbit_eV": 0.19, "magnetic_order": "none"}, "notes_on_the_results": {"notes": ["The coupling changes the ground state's gap, and its direct gaps on average, by so little that the bands are taken not to be inverted by it."]}, "run_times": {"this_property": ["HSE06 single point with band energies, 9 runs (12 atoms): from 27 s (18 k-points, bands at 11 k-points) to 1.9 min (80 k-points, bands at 15 k-points) on 16 vCPUs (AMD EPYC), summing to 7.9 min.", "HSE06 single point, 3 runs (12 atoms): from 32 s (18 k-points) to 70 s (80 k-points) on 16 vCPUs (AMD EPYC), summing to 2.6 min.", "HSE06+SOC single point with band energies, 3 runs (12 atoms, 36 k-points): from 2.6 min (bands at 2 k-points) to 4.2 min (bands at 14 k-points) on 32 vCPUs (AMD EPYC), summing to 11 min.", "Together these used 8.6 vCPU-hours."]}}